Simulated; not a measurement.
{"formula": "Sn4SiAs6", "space_group": "Cc", "property": "electric field gradients and quadrupole couplings", "method": {"name": "r²SCAN+rVV10", "program": "dft", "known_error": "These runs use's own PAW data, which differ from the ground state's."}, "notes": ["The gradients are for atoms at rest. Vzz is the tensor's principal value of largest size. A coupling is the size of eQVzz/h, for the isotope's tabulated quadrupole moment Q (Stone, IAEA, INDC(NDS)-0833, 2021). A site's number counts its element's sites in the structure's order.", "Spin–orbit coupling is left out, which can move the gradients at and beside Sn. In our tests it moved some heavy elements' by next to nothing, and Bi's in Bi₂Se₃ by over half."], "caution": "Some of these results are doubtful; see the notes after them.", "values": {"sites": {"Sn1": {"Vzz_1e21_V_per_m2": 7.95, "asymmetry": 0.18}, "Sn2": {"Vzz_1e21_V_per_m2": 11.5, "asymmetry": 0.53}, "Sn3": {"Vzz_1e21_V_per_m2": -6.11, "asymmetry": 0.91}, "Sn4": {"Vzz_1e21_V_per_m2": 9.23, "asymmetry": 0.44}, "Si": {"Vzz_1e21_V_per_m2": -0.88, "asymmetry": 0.89}, "As1": {"Vzz_1e21_V_per_m2": -12.3, "asymmetry": 0.99, "isotope": "75As", "quadrupole_coupling_size_MHz": 92.4, "highest_NQR_line_MHz": 53.2}, "As2": {"Vzz_1e21_V_per_m2": 11.7, "asymmetry": 0.8, "Vzz_axis": "at 80° to its shortest bond (to Si)", "isotope": "75As", "quadrupole_coupling_size_MHz": 87.7, "highest_NQR_line_MHz": 48.3}, "As3": {"Vzz_1e21_V_per_m2": 7.62, "asymmetry": 0.2, "Vzz_axis": "at 85° to its shortest bond (to Si)", "isotope": "75As", "quadrupole_coupling_size_MHz": 57.3, "highest_NQR_line_MHz": 28.8}, "As4": {"Vzz_1e21_V_per_m2": -6.68, "asymmetry": 0.52, "Vzz_axis": "at 54° to its shortest bond (to Sn)", "isotope": "75As", "quadrupole_coupling_size_MHz": 50.2, "highest_NQR_line_MHz": 26.2}, "As5": {"Vzz_1e21_V_per_m2": -6.52, "asymmetry": 0.86, "Vzz_axis": "at 43° to its shortest bond (to Si)", "isotope": "75As", "quadrupole_coupling_size_MHz": 49.0, "highest_NQR_line_MHz": 27.4}, "As6": {"Vzz_1e21_V_per_m2": 5.91, "asymmetry": 0.92, "Vzz_axis": "towards a neighbouring Sn", "isotope": "75As", "quadrupole_coupling_size_MHz": 44.5, "highest_NQR_line_MHz": 25.1}}}, "structure": {"cell": {"a": 13.465, "b": 7.228, "c": 12.954, "beta": 112.61}, "sites": [["Sn", "4a", 0, 0.0696, 0], ["Sn", "4a", 0.1253, 0.2632, 0.3233], ["Sn", "4a", 0.3044, 0.4163, 0.6927], ["Sn", "4a", 0.3162, 0.1246, 0.0052], ["Si", "4a", 0.0643, 0.235, 0.7503], ["As", "4a", 0.1018, 0.4915, 0.6615], ["As", "4a", 0.1262, 0.2871, 0.9417], ["As", "4a", 0.1543, 0.0067, 0.6944], ["As", "4a", 0.319, 0.2562, 0.5061], ["As", "4a", 0.3805, 0.2374, 0.2147], ["As", "4a", 0.4376, 0.2474, 0.8843]], "relaxed_in": "r²SCAN+rVV10", "starting_structure": "a calculated one from the Alexandria database"}, "ground_state": {"method": "r²SCAN+rVV10", "program": "dft", "energy_above_hull_meV_per_atom": 99, "magnetic_order": "none"}, "notes_on_the_results": {"notes": ["By Löwdin's projections in the DFT code, As1's p orbital along the axis of Vzz holds 1.29 electrons, and the two across it 1.13 each on average; As2's p orbital along the axis of Vzz holds 1.07 electrons, and the two across it 1.24 each on average; As3's p orbital along the axis of Vzz holds 1.13 electrons, and the two across it 1.22 each on average. These counts move charge from anions to cations, so they compare only between sites with like neighbours, and to about 0.03 electron. In our tests an imbalance of under 0.2 electron followed the gradient poorly.", "At Sn1, Sn2, Sn3, Sn4 and Si, a coarser mesh of k-points may change the gradient by up to a quarter, or by 0.04 × 10²¹ V/m² where it is small.", "Where the asymmetry is near 1, Vzz's sign and axis say little.", "The remaining notes are on the crystal's structure and ground state.", "The ground state's bands, in r²SCAN+rVV10, touch or overlap only slightly, and that functional can close a real gap."]}, "run_times": {"this_property": ["r²SCAN+rVV10 single point with electric field gradients (22 atoms, 375 k-points): 3.0 min on 16 vCPUs (Intel Xeon).", "r²SCAN+rVV10 single point with electric field gradients on a coarser k-mesh as a check (22 atoms, 192 k-points): 1.7 min on 16 vCPUs (Intel Xeon).", "r²SCAN+rVV10 single point (22 atoms, 72 k-points): 37 s on 16 vCPUs (AMD EPYC).", "Together these used 86 vCPU-minutes."]}}